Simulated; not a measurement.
{"formula": "Ca12Al14O33", "space_group": "I-4", "property": "Raman spectrum", "method": {"name": "harmonic modes at Γ, from force constants, Born charges and Raman tensors by perturbation theory in r²SCAN, with Placzek's formula for a powder's areas at 532 nm and 300 K, off resonance", "program": "The DFT code, with our own scripts for the modes, their symmetries and their areas", "known_error": "In our tests on 40 insulators, half of 110 measured Raman lines were met within 1.4%, and nine in ten within 7%; the line of largest area was the one that is measured strongest in 8 of 10 crystals (whose spectra we took from memory), and no efficiency was set against a measured one."}, "notes": ["Strongest means of largest area. Widths aren't calculated, and a narrow line may stand taller.", "Only a few kinds of bond are examined in naming a mode's motion, so it may also stretch others.", "Polar modes are given at their transverse frequencies, with only the Raman area that is scattered within about 15 cm⁻¹ of those. Their longitudinal and oblique waves scatter at other frequencies, and are left out of the lines, the total and the shares.", "Stability away from Γ wasn't calculated.", "The remaining notes are on the crystal's structure and ground state.", "The gap in r²SCAN is typically 20 to 30% too narrow, by our tests."], "caution": "Some of these results are doubtful; see the notes after them.", "structure": {"cell": {"a": 12.002, "c": 11.903}, "sites": [["Ca", "4e", 0, 0, 0.3213], ["Ca", "4f", 0, 0.5, 0.5144], ["Ca", "8g", 0.1113, 0.2468, 0.1227], ["Ca", "8g", 0.1352, 0.7543, 0.6232], ["Al", "2a", 0, 0, 0], ["Al", "2c", 0, 0.5, 0.25], ["Al", "8g", 0.0165, 0.7692, 0.8567], ["Al", "8g", 0.0181, 0.7304, 0.3925], ["Al", "8g", 0.1259, 0.2504, 0.6256], ["O", "2b", 0, 0, 0.5], ["O", "8g", 0.0353, 0.192, 0.7232], ["O", "8g", 0.0373, 0.308, 0.5249], ["O", "8g", 0.058, 0.5972, 0.3411], ["O", "8g", 0.0594, 0.8932, 0.9207], ["O", "8g", 0.0675, 0.3181, 0.9364], ["O", "8g", 0.0691, 0.1938, 0.3068], ["O", "8g", 0.1473, 0.7114, 0.816], ["O", "8g", 0.1534, 0.7797, 0.4273]], "relaxed_in": "r²SCAN", "starting_structure": "a calculated one from the Alexandria database"}, "values": {"lines_allowed_by_symmetry": 129, "strongest_line_cm-1": 247, "strongest_line_percent_of_area": 15, "strongest_line_efficiency_1e-9_per_cm_per_sr": 15, "total_efficiency_1e-9_per_cm_per_sr": 97, "lines": [{"frequency_cm-1": 38, "symmetry": "E", "area_percent_of_strongest": null, "kinetic_energy_and_motion": "O 74%, Ca 20%"}, {"frequency_cm-1": 71, "symmetry": "B", "area_percent_of_strongest": 4, "kinetic_energy_and_motion": "Ca 71%, O 24%"}, {"frequency_cm-1": 75, "symmetry": "E", "area_percent_of_strongest": 2, "kinetic_energy_and_motion": "O 77%"}, {"frequency_cm-1": 102, "symmetry": "A", "area_percent_of_strongest": 3, "kinetic_energy_and_motion": "O 47%, Ca 36%, Al 18%"}, {"frequency_cm-1": 123, "symmetry": "E", "area_percent_of_strongest": "<1", "kinetic_energy_and_motion": "O 53%, Ca 24%, Al 23%"}, {"frequency_cm-1": 136, "symmetry": "E", "area_percent_of_strongest": 6, "kinetic_energy_and_motion": "Ca 51%, O 35%"}, {"frequency_cm-1": 137, "symmetry": "B", "area_percent_of_strongest": 3, "kinetic_energy_and_motion": "O 54%, Al 25%, Ca 21%"}, {"frequency_cm-1": 142, "symmetry": "B", "area_percent_of_strongest": 3, "kinetic_energy_and_motion": "Ca 49%, O 37%"}, {"frequency_cm-1": 146, "symmetry": "A", "area_percent_of_strongest": 14, "kinetic_energy_and_motion": "Ca 68%, O 21%"}, {"frequency_cm-1": 153, "symmetry": "E", "area_percent_of_strongest": "<1", "kinetic_energy_and_motion": "O 43%, Ca 34%, Al 23%"}, {"frequency_cm-1": 156, "symmetry": "A", "area_percent_of_strongest": 3, "kinetic_energy_and_motion": "Ca 57%, O 29%"}, {"frequency_cm-1": 156, "symmetry": "B", "area_percent_of_strongest": "<1", "kinetic_energy_and_motion": "Ca 46%, O 32%, Al 21%"}, {"frequency_cm-1": 159, "symmetry": "E", "area_percent_of_strongest": 2, "kinetic_energy_and_motion": "Ca 63%, O 27%"}, {"frequency_cm-1": 160, "symmetry": "A", "area_percent_of_strongest": 1, "kinetic_energy_and_motion": "O 44%, Ca 30%, Al 25%"}, {"frequency_cm-1": 162, "symmetry": "A", "area_percent_of_strongest": 5, "kinetic_energy_and_motion": "Ca 49%, O 37%"}, {"frequency_cm-1": 170, "symmetry": "E", "area_percent_of_strongest": 3, "kinetic_energy_and_motion": "Ca 75%, O 17%"}, {"frequency_cm-1": 170, "symmetry": "B", "area_percent_of_strongest": 3, "kinetic_energy_and_motion": "Ca 68%, O 20%"}, {"frequency_cm-1": 176, "symmetry": "A", "area_percent_of_strongest": 7, "kinetic_energy_and_motion": "Ca 45%, O 41%"}, {"frequency_cm-1": 178, "symmetry": "E", "area_percent_of_strongest": "<1", "kinetic_energy_and_motion": "Ca 47%, O 39%"}, {"frequency_cm-1": 181, "symmetry": "B", "area_percent_of_strongest": 2, "kinetic_energy_and_motion": "Ca 57%, O 27%, Al 16%"}, {"frequency_cm-1": 182, "symmetry": "B", "area_percent_of_strongest": 3, "kinetic_energy_and_motion": "Ca 48%, O 41%"}, {"frequency_cm-1": 185, "symmetry": "A", "area_percent_of_strongest": 4, "kinetic_energy_and_motion": "Ca 59%, O 32%"}, {"frequency_cm-1": 186, "symmetry": "E", "area_percent_of_strongest": 13, "kinetic_energy_and_motion": "Ca 47%, O 35%, Al 18%"}, {"frequency_cm-1": 187, "symmetry": "B", "area_percent_of_strongest": 4, "kinetic_energy_and_motion": "Ca 73%, O 18%"}, {"frequency_cm-1": 190, "symmetry": "A", "area_percent_of_strongest": 2, "kinetic_energy_and_motion": "Ca 45%, O 44%"}, {"frequency_cm-1": 194, "symmetry": "E", "area_percent_of_strongest": 10, "kinetic_energy_and_motion": "Ca 56%, O 31%"}, {"frequency_cm-1": 206, "symmetry": "E", "area_percent_of_strongest": "<1", "kinetic_energy_and_motion": "Ca 68%, O 23%"}, {"frequency_cm-1": 210, "symmetry": "A", "area_percent_of_strongest": 10, "kinetic_energy_and_motion": "O 53%, Ca 34%"}, {"frequency_cm-1": 211, "symmetry": "B", "area_percent_of_strongest": "<1", "kinetic_energy_and_motion": "O 55%, Ca 28%, Al 17%"}, {"frequency_cm-1": 216, "symmetry": "E", "area_percent_of_strongest": 2, "kinetic_energy_and_motion": "O 47%, Ca 42%"}, {"frequency_cm-1": 220, "symmetry": "A", "area_percent_of_strongest": 15, "kinetic_energy_and_motion": "Ca 49%, O 35%, Al 16%"}, {"frequency_cm-1": 226, "symmetry": "E", "area_percent_of_strongest": 2, "kinetic_energy_and_motion": "O 51%, Ca 35%"}, {"frequency_cm-1": 235, "symmetry": "B", "area_percent_of_strongest": 2, "kinetic_energy_and_motion": "O 47%, Ca 39%"}, {"frequency_cm-1": 238, "symmetry": "E", "area_percent_of_strongest": 2, "kinetic_energy_and_motion": "O 48%, Ca 35%, Al 17%"}, {"frequency_cm-1": 239, "symmetry": "A", "area_percent_of_strongest": 5, "kinetic_energy_and_motion": "O 50%, Ca 30%, Al 20%"}, {"frequency_cm-1": 241, "symmetry": "B", "area_percent_of_strongest": 4, "kinetic_energy_and_motion": "O 70%, Al 21%"}, {"frequency_cm-1": 247, "symmetry": "A", "area_percent_of_strongest": 100, "kinetic_energy_and_motion": "Ca 65%, O 28%"}, {"frequency_cm-1": 250, "symmetry": "B", "area_percent_of_strongest": 4, "kinetic_energy_and_motion": "O 69%, Ca 19%"}, {"frequency_cm-1": 252, "symmetry": "A", "area_percent_of_strongest": 10, "kinetic_energy_and_motion": "O 48%, Ca 30%, Al 22%"}, {"frequency_cm-1": 253, "symmetry": "E", "area_percent_of_strongest": 4, "kinetic_energy_and_motion": "Ca 53%, O 39%"}, {"frequency_cm-1": 263, "symmetry": "E", "area_percent_of_strongest": 1, "kinetic_energy_and_motion": "O 58%, Ca 31%"}, {"frequency_cm-1": 263, "symmetry": "B", "area_percent_of_strongest": 8, "kinetic_energy_and_motion": "Ca 67%, O 25%"}, {"frequency_cm-1": 264, "symmetry": "A", "area_percent_of_strongest": "<1", "kinetic_energy_and_motion": "Ca 48%, O 46%"}, {"frequency_cm-1": 267, "symmetry": "E", "area_percent_of_strongest": 5, "kinetic_energy_and_motion": "Ca 60%, O 33%"}, {"frequency_cm-1": 270, "symmetry": "B", "area_percent_of_strongest": 4, "kinetic_energy_and_motion": "O 56%, Al 27%, Ca 17%"}, {"frequency_cm-1": 272, "symmetry": "A", "area_percent_of_strongest": 1, "kinetic_energy_and_motion": "O 63%, Al 27%"}, {"frequency_cm-1": 274, "symmetry": "E", "area_percent_of_strongest": 1, "kinetic_energy_and_motion": "O 59%, Ca 33%"}, {"frequency_cm-1": 275, "symmetry": "B", "area_percent_of_strongest": 1, "kinetic_energy_and_motion": "O 62%, Al 19%, Ca 18%"}, {"frequency_cm-1": 280, "symmetry": "A", "area_percent_of_strongest": "<1", "kinetic_energy_and_motion": "O 65%, Ca 19%, Al 16%"}, {"frequency_cm-1": 283, "symmetry": "E", "area_percent_of_strongest": 6, "kinetic_energy_and_motion": "O 58%, Ca 29%"}, {"frequency_cm-1": 285, "symmetry": "B", "area_percent_of_strongest": 1, "kinetic_energy_and_motion": "O 43%, Ca 42%, Al 15%"}, {"frequency_cm-1": 294, "symmetry": "E", "area_percent_of_strongest": 6, "kinetic_energy_and_motion": "O 57%, Ca 22%, Al 21%"}, {"frequency_cm-1": 295, "symmetry": "A", "area_percent_of_strongest": 9, "kinetic_energy_and_motion": "O 59%, Ca 30%"}, {"frequency_cm-1": 299, "symmetry": "B", "area_percent_of_strongest": 3, "kinetic_energy_and_motion": "O 68%, Al 22%"}, {"frequency_cm-1": 306, "symmetry": "A", "area_percent_of_strongest": 18, "kinetic_energy_and_motion": "O 72%"}, {"frequency_cm-1": 309, "symmetry": "E", "area_percent_of_strongest": 8, "kinetic_energy_and_motion": "O 64%, Ca 19%, Al 17%"}, {"frequency_cm-1": 313, "symmetry": "B", "area_percent_of_strongest": "<1", "kinetic_energy_and_motion": "O 76%, Al 17%"}, {"frequency_cm-1": 316, "symmetry": "A", "area_percent_of_strongest": 33, "kinetic_energy_and_motion": "O 79%"}, {"frequency_cm-1": 319, "symmetry": "E", "area_percent_of_strongest": 8, "kinetic_energy_and_motion": "O 68%, Al 17%"}, {"frequency_cm-1": 326, "symmetry": "B", "area_percent_of_strongest": 16, "kinetic_energy_and_motion": "O 81%"}, {"frequency_cm-1": 337, "symmetry": "A", "area_percent_of_strongest": 10, "kinetic_energy_and_motion": "O 87%"}, {"frequency_cm-1": 340, "symmetry": "E", "area_percent_of_strongest": 3, "kinetic_energy_and_motion": "O 54%, Al 24%, Ca 22%"}, {"frequency_cm-1": 346, "symmetry": "B", "area_percent_of_strongest": 2, "kinetic_energy_and_motion": "O 70%, Al 27%"}, {"frequency_cm-1": 348, "symmetry": "A", "area_percent_of_strongest": 10, "kinetic_energy_and_motion": "O 47%, Al 29%, Ca 24%"}, {"frequency_cm-1": 350, "symmetry": "E", "area_percent_of_strongest": 5, "kinetic_energy_and_motion": "O 47%, Al 32%, Ca 21%"}, {"frequency_cm-1": 353, "symmetry": "B", "area_percent_of_strongest": 3, "kinetic_energy_and_motion": "O 48%, Al 27%, Ca 25%"}, {"frequency_cm-1": 360, "symmetry": "E", "area_percent_of_strongest": 2, "kinetic_energy_and_motion": "O 54%, Al 33%"}, {"frequency_cm-1": 363, "symmetry": "A", "area_percent_of_strongest": 17, "kinetic_energy_and_motion": "O 68%, Al 19%"}, {"frequency_cm-1": 380, "symmetry": "B", "area_percent_of_strongest": 1, "kinetic_energy_and_motion": "O 68%, Al 29%"}, {"frequency_cm-1": 384, "symmetry": "E", "area_percent_of_strongest": 2, "kinetic_energy_and_motion": "O 75%, Al 21%"}, {"frequency_cm-1": 390, "symmetry": "A", "area_percent_of_strongest": 1, "kinetic_energy_and_motion": "O 77%, Al 20%"}, {"frequency_cm-1": 391, "symmetry": "B", "area_percent_of_strongest": "<1", "kinetic_energy_and_motion": "O 80%, Al 17%"}, {"frequency_cm-1": 401, "symmetry": "E", "area_percent_of_strongest": "<1", "kinetic_energy_and_motion": "O 62%, Al 36%"}, {"frequency_cm-1": 405, "symmetry": "A", "area_percent_of_strongest": 10, "kinetic_energy_and_motion": "O 80%, Al 17%"}, {"frequency_cm-1": 411, "symmetry": "B", "area_percent_of_strongest": 4, "kinetic_energy_and_motion": "O 66%, Al 32%"}, {"frequency_cm-1": 411, "symmetry": "A", "area_percent_of_strongest": "<1", "kinetic_energy_and_motion": "O 75%, Al 18%"}, {"frequency_cm-1": 413, "symmetry": "E", "area_percent_of_strongest": 3, "kinetic_energy_and_motion": "O 76%"}, {"frequency_cm-1": 418, "symmetry": "B", "area_percent_of_strongest": "<1", "kinetic_energy_and_motion": "O 72%, Al 25%"}, {"frequency_cm-1": 420, "symmetry": "E", "area_percent_of_strongest": "<1", "kinetic_energy_and_motion": "O 76%, Al 23%"}, {"frequency_cm-1": 423, "symmetry": "A", "area_percent_of_strongest": 7, "kinetic_energy_and_motion": "O 76%, Al 19%"}, {"frequency_cm-1": 435, "symmetry": "B", "area_percent_of_strongest": 5, "kinetic_energy_and_motion": "O 76%, Al 22%"}, {"frequency_cm-1": 441, "symmetry": "E", "area_percent_of_strongest": "<1", "kinetic_energy_and_motion": "O 78%, Al 17%"}, {"frequency_cm-1": 442, "symmetry": "B", "area_percent_of_strongest": "<1", "kinetic_energy_and_motion": "O 75%, Al 21%"}, {"frequency_cm-1": 442, "symmetry": "A", "area_percent_of_strongest": "<1", "kinetic_energy_and_motion": "O 80%, Al 18%"}, {"frequency_cm-1": 449, "symmetry": "B", "area_percent_of_strongest": "<1", "kinetic_energy_and_motion": "O 61%, Al 36%"}, {"frequency_cm-1": 457, "symmetry": "E", "area_percent_of_strongest": 1, "kinetic_energy_and_motion": "O 60%, Al 36%"}, {"frequency_cm-1": 508, "symmetry": "E", "area_percent_of_strongest": 1, "kinetic_energy_and_motion": "O 58%, Al 39%"}, {"frequency_cm-1": 515, "symmetry": "A", "area_percent_of_strongest": 36, "kinetic_energy_and_motion": "O 63%, Al 33%"}, {"frequency_cm-1": 519, "symmetry": "A", "area_percent_of_strongest": 52, "kinetic_energy_and_motion": "O 69%, Al 30%"}, {"frequency_cm-1": 520, "symmetry": "B", "area_percent_of_strongest": "<1", "kinetic_energy_and_motion": "O 63%, Al 33%"}, {"frequency_cm-1": 543, "symmetry": "A", "area_percent_of_strongest": 2, "kinetic_energy_and_motion": "O 61%, Al 37%"}, {"frequency_cm-1": 561, "symmetry": "B", "area_percent_of_strongest": "<1", "kinetic_energy_and_motion": "O 69%, Al 26%"}, {"frequency_cm-1": 574, "symmetry": "E", "area_percent_of_strongest": 2, "kinetic_energy_and_motion": "O 61%, Al 38%"}, {"frequency_cm-1": 576, "symmetry": "B", "area_percent_of_strongest": 2, "kinetic_energy_and_motion": "O 62%, Al 36%"}, {"frequency_cm-1": 579, "symmetry": "A", "area_percent_of_strongest": "<1", "kinetic_energy_and_motion": "Al 55%, O 44%"}, {"frequency_cm-1": 589, "symmetry": "E", "area_percent_of_strongest": 1, "kinetic_energy_and_motion": "Al 51%, O 48%"}, {"frequency_cm-1": 596, "symmetry": "B", "area_percent_of_strongest": "<1", "kinetic_energy_and_motion": "O 64%, Al 35%"}, {"frequency_cm-1": 608, "symmetry": "E", "area_percent_of_strongest": "<1", "kinetic_energy_and_motion": "Al 65%, O 34%; stretches Al–O"}, {"frequency_cm-1": 610, "symmetry": "B", "area_percent_of_strongest": "<1", "kinetic_energy_and_motion": "Al 56%, O 41%"}, {"frequency_cm-1": 621, "symmetry": "B", "area_percent_of_strongest": "<1", "kinetic_energy_and_motion": "Al 58%, O 40%; stretches Al–O"}, {"frequency_cm-1": 621, "symmetry": "E", "area_percent_of_strongest": "<1", "kinetic_energy_and_motion": "Al 68%, O 31%; stretches Al–O"}, {"frequency_cm-1": 632, "symmetry": "B", "area_percent_of_strongest": "<1", "kinetic_energy_and_motion": "Al 67%, O 32%; stretches Al–O"}, {"frequency_cm-1": 636, "symmetry": "A", "area_percent_of_strongest": "<1", "kinetic_energy_and_motion": "Al 71%, O 28%; stretches Al–O"}, {"frequency_cm-1": 644, "symmetry": "A", "area_percent_of_strongest": 9, "kinetic_energy_and_motion": "Al 57%, O 42%; stretches Al–O"}, {"frequency_cm-1": 653, "symmetry": "E", "area_percent_of_strongest": "<1", "kinetic_energy_and_motion": "Al 63%, O 36%; stretches Al–O"}, {"frequency_cm-1": 773, "symmetry": "A", "area_percent_of_strongest": 22, "kinetic_energy_and_motion": "O 71%, Al 29%; stretches Al–O"}, {"frequency_cm-1": 782, "symmetry": "E", "area_percent_of_strongest": 2, "kinetic_energy_and_motion": "O 58%, Al 42%; stretches Al–O"}, {"frequency_cm-1": 784, "symmetry": "B", "area_percent_of_strongest": 1, "kinetic_energy_and_motion": "O 58%, Al 41%; stretches Al–O"}, {"frequency_cm-1": 816, "symmetry": "A", "area_percent_of_strongest": 3, "kinetic_energy_and_motion": "O 61%, Al 38%; stretches Al–O"}, {"frequency_cm-1": 816, "symmetry": "E", "area_percent_of_strongest": "<1", "kinetic_energy_and_motion": "O 66%, Al 34%; stretches Al–O"}, {"frequency_cm-1": 821, "symmetry": "B", "area_percent_of_strongest": "<1", "kinetic_energy_and_motion": "O 75%, Al 25%; stretches Al–O"}, {"frequency_cm-1": 825, "symmetry": "E", "area_percent_of_strongest": "<1", "kinetic_energy_and_motion": "O 71%, Al 29%; stretches Al–O"}, {"frequency_cm-1": 826, "symmetry": "A", "area_percent_of_strongest": "<1", "kinetic_energy_and_motion": "O 74%, Al 26%; stretches Al–O"}, {"frequency_cm-1": 838, "symmetry": "E", "area_percent_of_strongest": 2, "kinetic_energy_and_motion": "O 74%, Al 26%; stretches Al–O"}, {"frequency_cm-1": 846, "symmetry": "B", "area_percent_of_strongest": "<1", "kinetic_energy_and_motion": "O 73%, Al 27%; stretches Al–O"}, {"frequency_cm-1": 854, "symmetry": "A", "area_percent_of_strongest": "<1", "kinetic_energy_and_motion": "O 72%, Al 28%; stretches Al–O"}, {"frequency_cm-1": 855, "symmetry": "B", "area_percent_of_strongest": 1, "kinetic_energy_and_motion": "O 60%, Al 40%; stretches Al–O"}, {"frequency_cm-1": 856, "symmetry": "E", "area_percent_of_strongest": 1, "kinetic_energy_and_motion": "O 73%, Al 27%; stretches Al–O"}, {"frequency_cm-1": 857, "symmetry": "B", "area_percent_of_strongest": "<1", "kinetic_energy_and_motion": "O 67%, Al 33%; stretches Al–O"}, {"frequency_cm-1": 879, "symmetry": "A", "area_percent_of_strongest": "<1", "kinetic_energy_and_motion": "O 79%, Al 20%; stretches Al–O"}, {"frequency_cm-1": 887, "symmetry": "B", "area_percent_of_strongest": "<1", "kinetic_energy_and_motion": "O 83%, Al 16%; stretches Al–O"}, {"frequency_cm-1": 888, "symmetry": "E", "area_percent_of_strongest": "<1", "kinetic_energy_and_motion": "O 77%, Al 22%; stretches Al–O"}, {"frequency_cm-1": 888, "symmetry": "A", "area_percent_of_strongest": 4, "kinetic_energy_and_motion": "O 85%; stretches Al–O"}, {"frequency_cm-1": 895, "symmetry": "A", "area_percent_of_strongest": 10, "kinetic_energy_and_motion": "O 85%; stretches Al–O"}, {"frequency_cm-1": 900, "symmetry": "E", "area_percent_of_strongest": "<1", "kinetic_energy_and_motion": "O 81%, Al 19%; stretches Al–O"}, {"frequency_cm-1": 918, "symmetry": "A", "area_percent_of_strongest": "<1", "kinetic_energy_and_motion": "O 81%, Al 18%; stretches Al–O"}, {"frequency_cm-1": 920, "symmetry": "B", "area_percent_of_strongest": "<1", "kinetic_energy_and_motion": "O 76%, Al 23%; stretches Al–O"}, {"frequency_cm-1": 930, "symmetry": "E", "area_percent_of_strongest": "<1", "kinetic_energy_and_motion": "O 75%, Al 25%; stretches Al–O"}, {"frequency_cm-1": 933, "symmetry": "B", "area_percent_of_strongest": 1, "kinetic_energy_and_motion": "O 74%, Al 26%; stretches Al–O"}], "optical_modes_by_where_symmetry_allows_them": {"Raman": "41A", "Raman and infrared": "43B + 45E"}, "mean_electronic_permittivity": 2.68}, "ground_state": {"method": "r²SCAN", "program": "dft", "energy_above_hull_meV_per_atom": 17, "magnetic_order": "none"}, "notes_on_the_results": {"notes": ["Its lines under 50 cm⁻¹ aren't counted among the strongest, in the shares or in the efficiencies. They lie close to the laser's own line, and their areas go nearly as the inverse square of an unsure frequency. As calculated, and in percent of the strongest line above 50 cm⁻¹, the area is 13 at 38 cm⁻¹.", "In the vibration at 247 cm⁻¹, with the largest move of an atom taken as 0.1 Å, the first-order changes of length include −0.04 to +0.10 Å for Ca–O (2.13 to 2.55 Å long, and changing most at 2.13).", "For the three strongest lines above 50 cm⁻¹, the sites with at least 15% of the kinetic energy are: Ca1 (52%) in the A line at 247 cm⁻¹; Al4 (20%), O9 (16%) and O7 (15%) in the A line at 519 cm⁻¹; O5 (25%) and Al3 (23%) in the A line at 515 cm⁻¹. An element's sites are numbered in the structure's order.", "With a least direct gap of only 2.26 eV in r²SCAN, the Raman strengths are rough, and in our test a gap of 1.2 eV gave ZnO the wrong strongest line. They grow fast as a gap narrows, so any error in the gap shows in them, and a laser of 2.33 eV that is near the real gap, or above it, gives other strengths, by resonance.", "The polar mode at 38 cm⁻¹ is so soft that a small error in the forces would move it far."]}, "run_times": {"this_property": ["r²SCAN DFPT Γ-point phonons, permittivity and Born charges with their ground state (59 atoms, 3×3×3 k-mesh, further k-points of its own for the field's response): 7.8 min on 16 vCPUs (Intel Xeon).", "r²SCAN DFPT Raman tensors and χ⁽²⁾ with their ground state (59 atoms, 3×3×3 k-mesh, further k-points of its own for the field's response): 13 min on 16 vCPUs (Intel Xeon).", "Together these used 5.6 vCPU-hours."]}}